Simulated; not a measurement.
{"material": "amorphous SiO₂/largely crystalline HfO₂ with an oxide layer of 75% Ca and 25% Ti", "family": "dipole layers between amorphous silica and largely crystalline hafnia", "design": {"dopant": "Ti", "codopant": "Ca", "share": 75}, "added_cations_1e14_per_cm2": {"Ca": 5.44, "Ti": 1.81}, "method": "Learned potentials made this structure. NEP89 quenched the two films, and PET-MAD relaxed them, and then, with every mass set to 25 u, melted the middle of the stack at 5000 K, held it at 3200 K for 4.5 ps, cooled it to 1400 K in 9 ps and then to 100 K, and relaxed it. r²SCAN at 500 eV (PAW, Γ point, dipole correction) then relaxed it for up to 12 steps, towards 0.12 eV/Å. Atoms tagged 0 stayed where the potentials put them, and those tagged 2 moved as one body. The undoped stacks' and crystalline oxides' values were calculated beforehand in the DFT code, with the same PAW files. A threshold shift is the vacuum step of a blank, which is the same stack with a layer of HfO₂, less this stack's.", "check_against_measurements": "This method missed its check: for six elements, differences between mean shifts were 0.32 V off, where 0.25 was allowed and predicting no change gives 0.44. That supports a large change's direction, and not its size. The other quantities are unchecked. No measured shift was compared for Ca. Measured with Ti alone, in other stacks: about +0.25 V for 1 nm of its oxide (Maeng et al., Applied Physics Letters 96, 082905, 2010).", "limits": "There is no silicon channel, gate metal or fixed charge, and the layer was put at the interface by hand. The potentials have no explicit long-range electrostatics. PET-MAD's energies favour large dipoles more than r²SCAN's do, so it probably exaggerates differences between layers. The slab's free faces can set its gap. The melt's height is fixed by an assumed volume for each oxide, which the added thickness mostly repeats.", "note": "This is one small glass. Its step scatters from glass to glass by 0.6 to 1.2 V, depending on the layer, so only the mean of many is a prediction. A state's shares are as the DFT code divides it among the atoms, and another division would give other shares.", "zero_of_the_shifts": "The blank only adds HfO₂ to HfO₂, which should shift nothing, yet its vacuum step lies 0.26 ± 0.05 V from that of the stack with no layer, for an unknown cause. So the zero of these shifts is unsure by about that much, and those from the blank were mostly more negative than the measured ones.", "threshold_shift_of_all_cells_V": {"mean": -0.563, "standard_error": 0.072, "cells": 128, "mean_from_the_stack_with_no_layer": -0.298}, "r2SCAN": {"vacuum_step_hafnia_less_silica_eV": -1.648, "slab_gap_eV": 3.378, "highest_filled_state_shares": {"Si": 0.04, "O": 0.95, "Hf": 0.0, "Ca": 0.01, "Ti": 0.0}, "lowest_empty_state_shares": {"Si": 0.02, "O": 0.21, "Hf": 0.0, "Ca": 0.01, "Ti": 0.75}, "threshold_shift_V": -0.136, "largest_force_left_eV_per_angstrom": 0.115, "dopants": {"Ca": {"effective_coordination_number": 4.44, "oxygen_bond_angstrom": 2.36, "share_of_its_oxygens_on_Si": 0.52, "share_of_its_oxygens_on_Hf": 0.48}, "Ti": {"effective_coordination_number": 4.81, "oxygen_bond_angstrom": 1.892, "share_of_its_oxygens_on_Si": 0.64, "share_of_its_oxygens_on_Hf": 0.27}}, "Si_O_Si_bridges": 41, "oxygens_on_one_Si": 14, "O_O_bonds": 0}, "structure_from_the_learned_potentials": {"cell_angstrom": [10.5, 10.5, 29.0], "elements": "Si Si Si O O Si O Si O O O O O Si O Si O Si O O O Si O O Si O O O O O Si Si Si O Si Si O Si O O O O Si O Si O O O O O Si Si O O O Si Si O O O Si O O Si O O O O O O O O O O Hf O Hf Hf Hf O O Hf O O O O O O Hf Hf O Hf Hf O O Hf Hf O O Hf Hf Hf O O O Hf O Hf O Hf Hf O O O O O Hf O O Hf O O O O O O O O O O Hf O O O O O Hf O O Hf O O O Hf O O O O O O Ca Ca O Ca Ca Ti Ca O Ti O O Ca", "tags": "011111111000010101011101111100100011001111100111110000000001000010010111211122221121122112212122121221212111221211121122111121211211222121222221111111111111111111", "positions_angstrom": [[6.223, 4.49, 6.677], [5.299, 4.414, 9.403], [8.639, 2.508, 10.912], [5.046, 3.329, 10.571], [5.079, 7.921, 10.828], [2.544, 5.5, 9.946], [1.166, 4.8, 9.456], [9.13, 7.378, 11.789], [9.425, 6.43, 13.026], [4.187, 0.811, 6.026], [7.568, 8.087, 6.128], [6.368, 3.982, 8.205], [7.666, 4.291, 5.929], [4.801, 8.341, 12.366], [9.73, 7.758, 7.609], [3.052, 0.771, 16.199], [4.166, 2.169, 8.221], [8.279, 1.612, 13.64], [9.373, 4.705, 7.864], [9.319, 1.936, 12.31], [2.236, 1.257, 12.392], [3.728, 0.744, 12.066], [4.89, 8.663, 6.482], [3.993, 9.716, 12.6], [7.382, 9.53, 12.369], [6.036, 5.674, 10.057], [7.72, 7.277, 10.938], [6.866, 9.932, 10.869], [3.679, 10.112, 8.32], [10.27, 10.38, 7.337], [7.425, 0.045, 9.482], [9.988, 9.17, 8.351], [6.169, 7.696, 6.937], [6.127, 0.39, 8.502], [6.357, 7.234, 10.069], [3.684, 5.494, 12.921], [9.416, 6.224, 5.58], [9.2, 7.764, 6.075], [9.846, 3.386, 10.29], [2.848, 5.041, 11.548], [4.003, 7.093, 13.084], [10.257, 7.374, 10.608], [1.176, 8.2, 10.388], [8.571, 9.499, 9.028], [10.389, 3.931, 8.876], [2.731, 5.085, 14.142], [8.223, 1.418, 9.812], [7.434, 3.427, 11.332], [2.333, 7.087, 9.995], [0.808, 8.04, 15.849], [9.216, 4.729, 6.233], [3.746, 9.859, 6.7], [6.428, 7.874, 8.561], [5.076, 3.48, 6.072], [2.205, 9.547, 6.16], [0.645, 10.102, 6.004], [0.906, 2.618, 6.334], [0.977, 9.071, 8.971], [0.717, 1.18, 5.532], [3.785, 4.985, 9.023], [3.995, 2.358, 6.6], [5.842, 6.102, 6.639], [2.51, 2.918, 6.208], [4.596, 0.791, 8.983], [4.181, 0.767, 10.509], [0.59, 2.769, 7.954], [10.373, 3.712, 5.658], [1.425, 9.036, 11.7], [10.183, 8.895, 5.309], [7.324, 0.407, 13.162], [4.815, 1.772, 12.749], [6.285, 8.528, 13.03], [9.724, 4.705, 21.869], [1.146, 5.157, 16.312], [8.022, 4.986, 18.008], [6.358, 8.795, 17.957], [0.975, 0.57, 22.162], [6.224, 8.478, 23.259], [2.72, 3.232, 23.261], [6.224, 9.952, 21.87], [4.254, 3.241, 19.442], [9.927, 1.973, 19.583], [6.223, 1.98, 21.676], [1.01, 3.34, 19.868], [4.459, 8.541, 19.69], [4.472, 1.935, 23.634], [0.974, 1.94, 23.634], [4.439, 0.746, 19.976], [6.016, 2.036, 19.548], [9.723, 3.234, 23.262], [2.725, 9.955, 21.876], [9.703, 7.471, 19.53], [6.22, 3.23, 23.261], [9.788, 6.096, 18.026], [0.974, 7.188, 23.635], [9.727, 8.482, 23.263], [4.589, 9.883, 18.117], [2.724, 1.982, 21.676], [9.378, 8.679, 17.757], [4.473, 0.568, 22.161], [4.471, 5.816, 22.155], [7.978, 10.021, 18.413], [6.227, 7.228, 21.672], [4.587, 6.064, 20.04], [7.969, 1.935, 23.633], [0.84, 9.301, 17.303], [0.914, 6.108, 20.044], [2.58, 2.067, 19.451], [7.974, 7.185, 23.628], [0.973, 5.821, 22.159], [6.247, 7.458, 19.564], [0.97, 4.382, 23.688], [7.976, 6.085, 19.95], [2.755, 5.85, 18.284], [4.202, 4.749, 16.373], [4.472, 4.376, 23.682], [0.895, 4.785, 18.358], [0.935, 8.542, 19.313], [9.73, 1.984, 21.678], [2.724, 8.48, 23.261], [6.22, 6.142, 17.998], [6.525, 3.615, 18.392], [6.245, 0.768, 18.042], [7.983, 1.088, 19.956], [7.972, 4.378, 23.684], [9.749, 0.68, 17.983], [9.726, 9.955, 21.875], [2.837, 8.525, 17.71], [9.499, 3.492, 18.252], [6.223, 4.702, 21.869], [2.693, 7.448, 19.533], [1.02, 0.797, 20.036], [4.475, 7.183, 23.628], [2.722, 7.232, 21.674], [9.734, 7.234, 21.675], [2.973, 0.793, 17.891], [7.972, 5.817, 22.157], [3.438, 2.191, 15.566], [2.72, 4.704, 21.873], [7.973, 0.566, 22.162], [4.476, 9.625, 23.686], [7.972, 9.627, 23.687], [0.976, 9.63, 23.691], [4.655, 4.874, 18.313], [8.003, 8.719, 19.935], [4.212, 10.151, 16.104], [1.503, 0.268, 15.881], [5.111, 4.68, 13.082], [1.892, 3.111, 17.558], [1.058, 3.07, 14.639], [2.751, 6.834, 16.02], [9.846, 6.29, 15.264], [7.221, 2.825, 13.86], [1.168, 3.224, 12.435], [10.33, 2.13, 16.287], [5.831, 3.161, 12.228], [0.699, 10.209, 13.367], [8.042, 5.03, 16.079], [2.362, 3.778, 15.63], [8.916, 8.955, 12.416], [9.289, 1.077, 14.734], [6.142, 4.22, 15.225]]}, "structure_after_r2SCAN": {"cell_angstrom": [10.5, 10.5, 29.0], "elements": "Si Si Si O O Si O Si O O O O O Si O Si O Si O O O Si O O Si O O O O O Si Si Si O Si Si O Si O O O O Si O Si O O O O O Si Si O O O Si Si O O O Si O O Si O O O O O O O O O O Hf O Hf Hf Hf O O Hf O O O O O O Hf Hf O Hf Hf O O Hf Hf O O Hf Hf Hf O O O Hf O Hf O Hf Hf O O O O O Hf O O Hf O O O O O O O O O O Hf O O O O O Hf O O Hf O O O Hf O O O O O O Ca Ca O Ca Ca Ti Ca O Ti O O Ca", "tags": "011111111000010101011101111100100011001111100111110000000001000010010111211122221121122112212122121221212111221211121122111121211211222121222221111111111111111111", "positions_angstrom": [[6.223, 4.49, 6.677], [5.266, 4.445, 9.356], [8.608, 2.506, 10.826], [4.981, 3.367, 10.518], [5.101, 8.073, 10.761], [2.565, 5.54, 9.81], [1.17, 4.805, 9.44], [9.122, 7.425, 11.703], [9.42, 6.439, 12.895], [4.187, 0.811, 6.026], [7.568, 8.087, 6.128], [6.368, 3.982, 8.205], [7.666, 4.291, 5.929], [4.825, 8.46, 12.303], [9.73, 7.758, 7.609], [3.057, 1.271, 15.861], [4.166, 2.169, 8.221], [8.206, 1.652, 13.604], [9.373, 4.705, 7.864], [9.158, 1.827, 12.211], [2.269, 1.362, 12.371], [3.754, 0.835, 12.057], [4.89, 8.663, 6.482], [4.024, 9.817, 12.614], [7.403, 9.596, 12.399], [5.925, 5.719, 10.081], [7.709, 7.316, 10.875], [6.95, 10.136, 10.926], [3.679, 10.112, 8.32], [10.27, 10.38, 7.337], [7.456, 0.094, 9.454], [9.988, 9.17, 8.351], [6.169, 7.696, 6.937], [6.127, 0.39, 8.502], [6.33, 7.262, 10.053], [3.705, 5.631, 12.76], [9.416, 6.224, 5.58], [9.2, 7.764, 6.075], [9.874, 3.385, 10.305], [2.942, 5.116, 11.384], [4.004, 7.221, 12.984], [10.262, 7.417, 10.545], [1.205, 8.206, 10.361], [8.571, 9.499, 9.028], [10.389, 3.931, 8.876], [2.607, 5.335, 13.869], [8.27, 1.485, 9.636], [7.405, 3.457, 11.19], [2.347, 7.118, 9.873], [0.748, 8.604, 15.391], [9.216, 4.729, 6.233], [3.746, 9.859, 6.7], [6.428, 7.874, 8.561], [5.076, 3.48, 6.072], [2.205, 9.547, 6.16], [0.645, 10.102, 6.004], [0.906, 2.618, 6.334], [0.977, 9.071, 8.971], [0.717, 1.18, 5.532], [3.782, 5.006, 8.866], [3.995, 2.358, 6.6], [5.842, 6.102, 6.639], [2.51, 2.918, 6.208], [4.596, 0.791, 8.983], [4.192, 0.788, 10.503], [0.59, 2.769, 7.954], [10.373, 3.712, 5.658], [1.49, 9.001, 11.689], [10.183, 8.895, 5.309], [7.299, 0.344, 13.374], [4.87, 1.844, 12.706], [6.304, 8.544, 12.975], [9.698, 5.26, 21.518], [1.076, 5.644, 16.009], [7.955, 5.47, 17.688], [6.341, 9.306, 17.605], [0.949, 1.125, 21.811], [6.198, 9.033, 22.908], [2.694, 3.787, 22.91], [6.198, 10.507, 21.519], [4.228, 3.772, 19.127], [9.915, 2.476, 19.258], [6.197, 2.535, 21.326], [0.983, 3.867, 19.55], [4.41, 9.068, 19.307], [4.446, 2.49, 23.283], [0.947, 2.495, 23.283], [4.435, 1.27, 19.635], [5.982, 2.545, 19.19], [9.697, 3.789, 22.911], [2.699, 10.51, 21.525], [9.651, 7.992, 19.17], [6.194, 3.786, 22.91], [9.72, 6.596, 17.668], [0.947, 7.743, 23.284], [9.7, 9.038, 22.912], [4.581, 10.392, 17.743], [2.698, 2.537, 21.325], [9.318, 9.161, 17.369], [4.447, 1.123, 21.81], [4.445, 6.372, 21.804], [7.964, 10.537, 18.035], [6.2, 7.784, 21.321], [4.544, 6.614, 19.7], [7.943, 2.49, 23.282], [0.778, 9.813, 16.925], [0.859, 6.653, 19.693], [2.561, 2.591, 19.114], [7.948, 7.74, 23.277], [0.946, 6.377, 21.808], [6.21, 7.99, 19.214], [0.943, 4.937, 23.337], [7.938, 6.613, 19.617], [2.697, 6.364, 17.96], [4.131, 5.223, 16.085], [4.446, 4.932, 23.332], [0.84, 5.306, 18.044], [0.87, 9.073, 18.942], [9.703, 2.54, 21.327], [2.698, 9.036, 22.91], [6.181, 6.653, 17.674], [6.437, 4.093, 17.958], [6.225, 1.289, 17.673], [7.952, 1.614, 19.598], [7.946, 4.933, 23.333], [9.775, 1.155, 17.684], [9.7, 10.51, 21.524], [2.759, 9.035, 17.329], [9.429, 3.992, 17.977], [6.196, 5.257, 21.518], [2.637, 7.988, 19.165], [1.025, 1.318, 19.696], [4.449, 7.738, 23.277], [2.696, 7.787, 21.324], [9.708, 7.789, 21.324], [3.044, 1.353, 17.543], [7.946, 6.372, 21.806], [3.486, 2.694, 15.254], [2.694, 5.26, 21.522], [7.947, 1.122, 21.81], [4.449, 10.18, 23.335], [7.946, 10.182, 23.336], [0.95, 10.186, 23.34], [4.601, 5.404, 17.996], [7.98, 9.261, 19.574], [4.203, 10.64, 15.743], [1.519, 0.759, 15.591], [5.083, 4.782, 13.001], [1.811, 3.577, 17.26], [1.0, 3.405, 14.432], [2.688, 7.28, 15.588], [9.739, 6.734, 15.052], [7.178, 2.9, 13.752], [1.259, 3.397, 12.261], [10.173, 2.692, 16.014], [5.826, 3.256, 12.149], [0.752, 10.258, 13.332], [7.968, 5.363, 15.78], [2.285, 4.185, 15.386], [8.92, 8.979, 12.382], [9.25, 1.284, 14.731], [6.051, 4.281, 15.156]]}, "run_times": ["melt and quench of 2 cells with the learned potential PET-MAD, 64 runs (162 atoms): 3,599 to 6,695 s each on 4 vCPUs (AMD EPYC, Intel Xeon).", "r²SCAN relaxation, 128 runs (162 atoms): 122 to 796 s each on 16 vCPUs (AMD EPYC, Intel Xeon).", "HSE06 single point, 4 runs (162 atoms): 448 to 781 s each on 16 vCPUs (AMD EPYC, Intel Xeon)."]}